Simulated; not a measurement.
{"film": "amorphous InGaZnO₄ of low density (4.75 g/cm³)", "defect": "one added H", "method": "Plane-wave PAW DFT in VASP 6.6.1, with the potentials In_d, Ga_d_GW, Zn, O and H, at 450 eV, in a periodic amorphous cell of about 72 metal atoms, made self-consistent at the one k-point (¼, ¼, ¼). Each run begins with a rough one in PBEsol, which in a charged cell gives a BRMIX warning, as it starts from neutral atoms. Every run is a single point at a structure that r²SCAN relaxed in our DFT code, in a cell that a learned potential had quenched. A defect's structure is a minimum from a search about one site. It needn't be the lowest there, nor its charge the stable one. The cell has one defect for about 100 O, and a uniform background cancels any charge. Its O are matched to the perfect film's by the least movement, which also names any vacant site, and a distance from the defect is from the nearest of that site and its H. r²SCAN and LAK are meta-GGAs, and HSE06 is a screened hybrid. A shift is a core electron's binding energy, as XPS sees it, less its element's mean in the perfect cell. An initial-state shift has no hole, and is that of the depth of r²SCAN's 1s level, for the metals too. A shift with the hole comes from the cost in total energy of taking an electron from one atom's O 1s, In 3d, Ga 2p or Zn 2p shell and out of the cell, while the valence electrons relax, without spin, and the atoms and the other core electrons are held. That cost less the 1s level's depth is set against its mean over eight O, or two atoms of that metal, drawn at random from the perfect cell, and the difference is added to the initial-state shift. A defect's cell is aligned with the perfect one on the levels of the half of the atoms that lie furthest from the defect. The atoms described are any hydroxyl's O, the nearest metal to any H on metal and, where electrons are trapped, the nearby metal or pair of metals whose spheres gain most s electrons in r²SCAN. Beside an H, those must also match the metals that hold the electrons in our DFT code. If that leaves no O or no metal, the most changed one is added, which is that within 4 Å whose 1s level the defect moves most, up or down. In, Ga and Zn count as bonded to O within 2.65, 2.35 and 2.5 Å, and to H within 2.45, 2.2 and 2.25, and H to O within 1.3.", "film's_making": "The film is modelled by 8 cubic, periodic and stoichiometric cells of 168 atoms, with no surface and no hydrogen of their own. A learned potential cooled each from a melt, at 10 K/ps from 1,900 to 700 K, in a swollen box that it then released, which left it less dense, with wider voids. r²SCAN relaxed the cells to zero pressure, though a cube keeps a shear stress of about 1 GPa, and aged them: it put a vacancy (neutral, and +2) or a proton at each O, or a hydride beside each metal atom, relaxed, undid that and relaxed again, and kept any form that was over 0.04 eV lower with no O–O or metal–metal bond. A wider search can still find lower ones. A sputtered or ALD film isn't made so, and its structure may differ.", "known_errors": "An initial-state shift can have the wrong sign beside a defect: in our first 450 or so defects, r²SCAN's hole added 0.4 to 1.0 eV at a hydroxyl, and took 0.3 to 1.0 eV from a metal with trapped electrons, 0.2 ± 0.1 from a hydride's metal and 0.1 ± 0.2 from an O beside a vacancy. Beside a charged defect that was alone, with no free carriers, the shifts would be roughly 0.2 eV higher for each positive charge and lower for each negative one, which can be 100% of them, and that isn't added. The few drawn atoms leave the zero of the shifts with a hole unsure by about 0.04 eV, or 8% of a shift of 0.5 eV. In five defects' cells, a cutoff of 600 eV or four k-points moved r²SCAN's shifts by at most 0.01 eV, or 2% of their mean size. Between gases, such shifts were within about 5% of those of PySCF with all electrons, though each metal had only two or three gases. No larger cell was tried, and no second code has repeated a film.", "lab_check": "Against hydroxyls' measured O 1s shifts in eight crystalline hydroxides and oxyhydroxides, r²SCAN's were 14% (0.16 eV) off on average, mostly too small, which passes our bar of 25%. LAK's and HSE06's were 12% off. In amorphous InGaZnO₄, ZnGa₂O₄ and ZnAl₂O₄, seven separations of O 1s from a metal's line, less the same in that metal's own oxide, were 92% (0.23 eV) off in r²SCAN, which misses that bar, though the sources themselves scatter by 0.1 to 0.3 eV. The shifts of metal–metal bonds in GaSe and InSe had the right sign and were 33% too small, but are too few for a test. No shift at a vacancy or a hydride was checked.", "series": "XPS shifts: added H atoms in amorphous InGaZnO₄ of low density (4.75 g/cm³)", "cell": {"name": "cell 5, site 116", "atoms_with_no_defect": "In24 Ga24 Zn24 O96", "side_Å": 13.77, "film's_density_g/cm³": 4.75}, "charge": "−1", "hydrogen_is": "a hydroxyl", "atoms_within_4_Å_of_the_defect_or_described_below,_by_their_numbers_in_this_cell,_xyz_in_Å": "H 168: 0.00 0.00 0.00; O 127: 0.61 0.22 0.76; O 115: -1.27 0.05 -1.12; Ga 37: 1.60 1.76 0.15; O 116: 0.59 -2.13 -1.13; In 13: -0.71 1.35 2.00; O 92: 1.54 1.40 -1.65; Zn 71: -1.45 -1.81 -1.35; In 4: -0.06 0.54 -2.80; In 16: 0.31 -2.91 0.70; Zn 67: -2.87 1.00 -0.57; O 153: -1.29 -2.15 1.82; O 106: 0.53 2.90 1.13; O 143: -2.69 0.97 1.42; O 129: -0.24 0.00 3.63; Ga 33: -0.34 -1.80 3.37; O 134: 3.24 1.85 1.00; O 128: 1.45 -0.82 -3.52; O 98: 1.16 -2.66 2.64; O 87: -3.73 -1.37 0.33; Zn 51: -1.80 0.92 -4.56", "about_this_form": ["Its H is bonded as at charge +1, and metals nearby trap the two further electrons. Except in Ga-rich films with no In, such forms nearly always lie over their site's form at +1 in HSE06, even with the Fermi level at the conduction edge."], "atoms": [{"line": "O 1s of atom 127", "is": "a hydroxyl's O", "neighbours_(and_how_many_O_each_metal_has)": "Ga at 1.93 Å (4 O), In at 2.13 Å (5 O); H at 1.000 Å", "from_the_defect_Å": 1.0, "in_the_perfect_film": "Ga at 1.90 Å (4 O), In at 2.08 Å (5 O), In at 2.14 Å (5 O)", "moved_from_there_Å": 0.23, "initial-state_shift_in_r²SCAN_eV": 0.17, "of_which_the_change_from_the_perfect_film_eV": 0.82, "shift_with_the_hole_eV": {"r²SCAN": 0.66, "LAK": 0.75, "HSE06": 0.64}}, {"line": "In 3d of atom 4", "is": "a metal with a share of the trapped electrons", "neighbours": "O at 2.13, 2.15 and 2.16 Å; nearest metal Zn at 2.51 Å", "from_the_defect_Å": 2.85, "in_the_perfect_film": "O at 2.07, 2.09, 2.11, 2.14 and 2.17 Å; nearest metal Ga at 2.96 Å", "moved_from_there_Å": 1.53, "s_electrons_gained_in_r²SCAN": 0.17, "initial-state_shift_in_r²SCAN_eV": -0.16, "of_which_the_change_from_the_perfect_film_eV": 0.4, "shift_with_the_hole_eV": {"r²SCAN": -0.59, "LAK": -0.61, "HSE06": -0.67}}, {"line": "Zn 2p of atom 51", "is": "a metal with a share of the trapped electrons", "neighbours": "O at 1.92 and 1.93 Å; nearest metal In at 2.51 Å", "from_the_defect_Å": 4.99, "in_the_perfect_film": "O at 1.89, 1.96, 1.99 and 2.06 Å; nearest metal Zn at 2.91 Å", "moved_from_there_Å": 1.19, "s_electrons_gained_in_r²SCAN": 0.11, "initial-state_shift_in_r²SCAN_eV": 0.72, "of_which_the_change_from_the_perfect_film_eV": 0.83, "shift_with_the_hole_eV": {"r²SCAN": 0.23, "LAK": 0.18, "HSE06": 0.19}}], "other_atoms_within_4_Å": {"columns": "the atom (and its neighbours), its distance from the defect in Å, its initial-state shift in r²SCAN, and the change in that from the perfect film, in eV", "rows": ["O 115 (InZn2, was InZn3) 1.69 -0.65 -1.05", "Ga 37 (4 O) 2.38 0.05 0.34", "O 116 (In2Zn, was In3) 2.48 -0.66 -0.26", "In 13 (5 O) 2.51 -0.21 0.14", "O 92 (In2Ga) 2.66 -0.22 0.22", "Zn 71 (4 O) 2.68 -0.29 -0.43", "In 16 (5 O) 3.01 -0.21 0.20", "Zn 67 (4 O) 3.09 -0.54 -0.67", "O 153 (In2Ga) 3.10 -0.48 0.00", "O 106 (InGaZn) 3.16 -0.15 0.20", "O 143 (InGaZn) 3.19 -0.39 -0.28", "O 129 (InGaZn) 3.63 -0.07 0.03", "Ga 33 (4 O) 3.83 -0.11 0.06", "O 134 (InGa2) 3.86 0.20 0.03", "O 128 (In3) 3.89 -0.54 0.04", "O 98 (InGa2) 3.93 0.06 0.11", "O 87 (In2Ga, was In2GaZn) 3.99 -0.60 -0.56"]}, "initial-state_shifts_in_r²SCAN_of_the_cell's_95_O_other_than_a_hydroxyl's": {"mean_change_from_the_perfect_film_of_the_11_within_4_Å_eV": -0.14, "greatest_eV": {"here": 0.93, "at_the_same_sites_in_the_perfect_film": 0.91}, "number_over_+0.8_eV": {"here": 2, "at_the_same_sites_in_the_perfect_film": 2}}, "rough_addition_to_the_shifts_beside_the_defect_if_it_were_alone,_with_no_background_or_free_carriers,_as_a_point_charge_in_the_film's_calculated_static_permittivity_eV": -0.31, "mean_seconds_for_one_hole_on_16_vCPUs,_with_the_last_two_starting_from_r²SCAN's_orbitals": {"the start in PBEsol": 284, "r²SCAN": 454, "LAK": 510, "HSE06": 2857}, "run_times": ["r²SCAN ground state, with core levels and field gradients, in VASP, 2 runs (168 to 169 atoms): 758 to 840 s each on 16 vCPUs (Intel Xeon).", "single points with a core hole in r²SCAN, then LAK, then HSE06, in VASP, 3 runs (169 atoms): 3,432 to 4,634 s each on 16 vCPUs (AMD EPYC, Intel Xeon).", "LAK ground state, with core levels and field gradients, in VASP (169 atoms): 612 s on 16 vCPUs (AMD EPYC).", "HSE06 ground state, with core levels and field gradients, in VASP (169 atoms): 4,421 s on 16 vCPUs (AMD EPYC)."]}